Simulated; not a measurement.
{"formula": "Zr10Ga6C", "space_group": "P-31m", "property": "phonon-limited electrical resistivity", "method": {"name": "Harmonic phonons and their coupling to the electrons by linear response in r²SCAN, without spin–orbit coupling, and then the Boltzmann equation, whose result our own script scales to the converged plasma energy", "program": "dft", "known_error": "In our tests it gave 0.35 to 1.6 times the measured resistivities of 37 compounds, and typically 0.85 times."}, "notes": ["The mesh of phonons stands for a supercell 11 Å wide. The electrons' smearing of 0.4 eV, with which the phonons were calculated, can hide a weak charge-density wave. For the sums over the Fermi surface, the phonons and their coupling were interpolated onto a much denser mesh.", "The resistivity that is given without an axis is the inverse of the conductivity's mean over directions, the mean free path is a mean too, and the plasma energy a root mean square.", "In our tests on 20 superconductors, λ in r²SCAN was typically 1.5 times the value inferred from experiment."], "caution": "Some of these results are doubtful; see the notes after them.", "structure": {"cell": {"a": 8.113, "c": 5.736}, "sites": [["Zr", "2c", "1/3", "2/3", 0], ["Zr", "2d", "1/3", "2/3", 0.5], ["Zr", "6k", 0.234, 0, 0.2382], ["Ga", "6k", 0.3965, 0, 0.7462], ["C", "1a", 0, 0, 0]], "relaxed_in": "r²SCAN", "starting_structure": "a guess, made by putting other elements into another crystal's structure, and relaxing or resizing it with learned potentials"}, "values": {"resistivity_300K_microohm_cm": 140, "resistivity_by_axis_300K_microohm_cm": {"a": 240, "c": 76}, "resistivity_rise_300K_percent_per_K": 0.36, "resistivity_77K_microohm_cm": 24, "resistivity_of_8nm_wire_along_best_of_three_axes_300K_microohm_cm": 85, "current_weighted_mean_free_path_300K_nm": 2.1, "drude_lifetime_300K_fs": 6.4, "electronic_thermal_conductivity_by_wiedemann_franz_300K_W_per_m_K": 5.2, "plasma_energy_eV": 2.3, "plasma_energy_by_axis_eV": {"a": 1.7, "c": 3.3}, "root_mean_square_fermi_speed_1e6_m_per_s": 0.23, "states_of_both_spins_at_fermi_level_per_eV_per_atom": 0.75, "electron_phonon_coupling_lambda": 0.67, "transport_electron_phonon_coupling": 0.72, "phonon_energy_below_which_half_of_the_transport_coupling_lies_meV": 15, "phonon_energy_below_which_half_of_the_resistivity_at_77K_lies_meV": 12}, "ground_state": {"method": "r²SCAN", "program": "dft", "energy_above_hull_meV_per_atom": 2, "magnetic_order": "none"}, "notes_on_the_results": {"notes": ["In μΩ cm, the resistivity is 1207 times the transport coupling, λ_tr, over the square of the plasma energy in eV, times 0.96 for how fully 300 K excites the phonons, and times 0.93 for the rest: the current favours the states that scatter least, and the bands change within kT of the Fermi level. The rise with temperature and the value at 77 K are by Ziman's formula, which at 77 K lay 10 to 80% above the full Boltzmann equation in our tests.", "The mean free path is so short that a real crystal's resistivity would begin to saturate, below the value given. The wire is a square one along c, the best of three directions at right angles, whose walls scatter every electron diffusely. Wires in other directions may differ: in our two tests on cubic metals, they gave up to 7% more in NiAl, and about twice as much in ReO₃.", "The mean free path isn't scaled to the converged plasma energy, and its convergence with the mesh for the Fermi surface wasn't checked. With an eighth of the points on the mesh for the Fermi surface, the resistivity comes out 3% lower, and changes by up to 3% along single directions, and the wire's differs by 3%. The full mesh's density of states is within 3% of the converged one. The phonons' own mesh wasn't refined."]}, "run_times": {"this_property": ["r²SCAN single point (17 atoms, 36 k-points): 16 s on 4 vCPUs (Intel Xeon).", "r²SCAN single point (17 atoms, 324 k-points): 14 s on 16 vCPUs (Intel Xeon).", "r²SCAN relaxation (17 atoms, 175 k-points, 2 steps): 11 s on 16 vCPUs (Intel Xeon).", "r²SCAN DFPT electron–phonon coupling with its ground state, Boltzmann resistivity and Eliashberg equations (17 atoms, 6×6×6 k-mesh, 2×2×2 q-mesh, 14×14×14 fine k- and q-mesh): 45 min on 60 vCPUs (Intel Xeon).", "Together these used 45 vCPU-hours."]}}